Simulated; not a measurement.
{"formula": "Ni3Zn", "space_group": "Cmmm", "property": "magnetocrystalline anisotropy and orbital moments", "method": {"name": "r²SCAN with spin–orbit coupling, in the projected form, by second variation, summed by tetrahedra, without the spins' canting", "program": "dft", "known_error": "On 20 ferromagnetic metals in our tests, given their measured structures and orders, it had the measured easy direction for 16 and the anisotropy constant within a factor of two for 10, but another order can reverse its sign. r²SCAN has no unique form for spins that can tilt. On 60 random magnets with small cells, in the DFT code but with smearing, older PAW data and coarser k-meshes, the spin–orbit part in its multicollinear form, which we trust less, differed from the projected form's by a median of 21%, and had the other sign for 6."}, "notes": ["The anisotropy field is 2K/M, the magnetic hardness is √(K/μ₀M²), and the bound on the energy product is for a coercivity as large as that field.", "The anisotropy is for 0 K, and includes the dipolar energy. We haven't tested the orbital moments against measurements.", "An element's sites are numbered as they come in the structure.", "The remaining notes are on the crystal's structure and ground state.", "r²SCAN can give a metal moments that are too large, or that the real one lacks, and can choose the wrong order."], "values": {"anisotropy_constant_MJ_per_m3": 0.19, "anisotropy_energy_meV_per_magnetic_atom": 0.018, "easy_axis": "b", "hard_axis": "a", "direction_is_clear_of_the_k_point_error": true, "anisotropy_field_T": 1.3, "magnetic_hardness_parameter": 1.27, "bound_on_the_energy_product_kJ_per_m3": 30, "spin_magnetisation_T": 0.39, "orbital_moments_μB": {"spins along b": {"Ni1": 0.057, "Ni2": 0.031}, "spins along c": {"Ni1": 0.048, "Ni2": 0.027}}}, "structure": {"cell": {"a": 5.068, "b": 6.868, "c": 2.528}, "sites": [["Ni", "2a", 0, 0, 0], ["Ni", "4f", 0.25, 0.25, 0.5], ["Zn", "2b", 0.5, 0, 0]], "relaxed_in": "r²SCAN", "starting_structure": "a calculated one from the Alexandria database"}, "ground_state": {"method": "r²SCAN", "program": "dft", "energy_above_hull_meV_per_atom": 29, "magnetic_order": "ferromagnetic"}, "notes_on_the_results": {"notes": ["Spin–orbit coupling is added to the collinear state by second variation. In r²SCAN the spin moments within atomic spheres are Ni1 0.73, Ni2 0.46 μB.", "The easiest direction is b. Spins along c cost 0.0178 meV per magnetic atom more, and along a, the hardest, 0.0351. The barrier between the first two is K = 0.194 MJ/m³, to within about 0.048 from the k-points and how they are summed.", "In meV per magnetic atom, the energy along c less that along b is made of +0.0174 from spin–orbit coupling in second variation with smearing, +0.0012 from removing the smearing and −0.0008 from the dipolar fields between the atoms (without a sample's shape). Half the change in each element's spin–orbit energy is Ni +0.0167, Zn −0.0002. That splits what two elements cause together equally between them, and would add up to the first part if second order were exact.", "Orbital moments are means over a site's atoms, projected on orthogonalised (Löwdin) atomic orbitals, in second variation, and positive where parallel to the atom's spin.", "The dipolar part is summed over the spin density of the run without spin–orbit coupling. It leaves out each atom's field on itself, taking an atom to be all the points that lie nearest to it.", "In its projected form, r²SCAN sees the spin density only along the direction that is being tested, so a tilt of the spins away from that direction has no exchange field. Symmetry lets the spins cant when they lie along some of these directions. The projected form leaves out the energy of that canting, which can exceed the whole anisotropy, and reverse its sign.", "The finest k-mesh has 8,192 points. The directions' energies are summed on it by tetrahedra, which have no smearing but converge more slowly with the k-mesh. The density, the spin and orbital moments and the elements' shares have a Gaussian smearing of 0.1 eV. The PAW data and the cutoff, of 528 eV, are the defaults of the DFT code.", "The remaining notes are on the crystal's structure and ground state.", "Another structure of this formula, one from the Materials Project in space group I4/mmm, lies 9 meV per atom below the crystal."]}, "run_times": {"this_property": ["r²SCAN single point (4 atoms, 1,024 k-points, spin-polarised): 12 s on 4 vCPUs (Intel Xeon).", "NumPy and SciPy, dipolar sum over the spin density: 1 s on 4 vCPUs (Intel Xeon).", "r²SCAN single point with force-theorem magnetic anisotropy, continued from the converged state (4 atoms, 1,024 k-points, 8,192-point k-mesh for the non-self-consistent bands, spin-polarised): 86 s on 4 vCPUs (Intel Xeon).", "Together these used 6.6 vCPU-minutes."]}}